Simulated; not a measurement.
{"material": "amorphous In₅₈Sn₁₉W₁₄Si₉ oxide", "family": "amorphous oxide semiconductors", "design": {"base": "In", "second": "W", "second_percent": 14, "third": "Si", "third_percent": 9, "fourth": "Sn", "fourth_percent": 19}, "nominal_atomic_percent": {"In": 20.35, "O": 64.91, "Si": 3.16, "Sn": 6.67, "W": 4.91}, "method": "One cell of this glass, which learned potentials quenched from the melt and DFT then relaxed. One cell's values scatter about the glass's. Springs kept the hot anions from pairing. So fast a quench leaves more disorder than a real glass has, and the composition may really crystallise or unmix. VASP then calculated the cells in r²SCAN+rVV10 at one k-point, without spin. A cell counts as relaxed if no force is over 0.15 eV/Å. A learned potential proposes how the ions follow a strain or a field, and directions in which it slides are pinned. That can leave one cell's modulus a fifth too high. The moduli are Voigt's averages, an upper bound. Neighbours are counted within 1.32 times the cation's usual distance to its three nearest anions, and their means are over the cations. The mean bond length averages each kind of bond's median. The formation energy is from the elements' crystals and molecules, whose runs had their own cutoff and k-meshes, with no correction. The electrons' responses are plain r²SCAN's. ε∞ is from our DFT code, by perturbation theory on a 3×3×3 mesh, with the cells as VASP had relaxed them. The ions' part of κ is VASP's, with Born charges from a finite field at one k-point. The spectrum is VASP's, of independent electrons on a 3×3×3 mesh, with the empty bands raised by HSE06's shift. Tauc's line is fitted where α is 30,000 to 200,000 per cm, and no gap is given where it ends well below the cells' lowest transitions. The index is at 633 nm, from our DFT code's ε∞, with that spectrum's dispersion.", "check_against_measurements": {"summary": "Against measurements on dense films and bulk glasses of oxides and oxynitrides, this method's mean error, and its root-mean-square error in a change, were: density 1% low and 5% (45 cases); Young's modulus 18% low and 21% (29 cases); index 1% high and 3% (34 cases); dielectric constant κ 3% low and 37% (76 cases); Tauc gap 13% low and 23% (31 cases, and 1 with no value). Over amorphous materials of all sorts, they were 1% high and 2% for 50 bond lengths, and 1% high and 13% for 53 coordination numbers. No formation energy or thermal conductivity was compared. Those cases had ε∞ from VASP's finite field at one k-point, so the index and κ with our DFT code's ε∞ haven't been compared with measurements.", "properties": {"density": {"bar": "met", "least_change_taken_as_resolved": "12%"}, "Young's modulus": {"bar": "missed, with an error in a change of 21% (23% among films), against a bar of 11% and 64% for predicting no change", "least_change_taken_as_resolved": "26%"}, "refractive index": {"bar": "missed, with an error in a change of 4.1% among films, against a bar of 3.5% and 19% for predicting no change", "least_change_taken_as_resolved": "7%"}, "dielectric constant κ": {"bar": "missed, with an error in a change of 37% (45% among films), against a bar of 15% and 90% for predicting no change", "least_change_taken_as_resolved": "57%"}, "mean bond length": {"bar": "missed, with an error in a change of 2.7% among films, against a bar of 2% and 22% for predicting no change", "least_change_taken_as_resolved": "4%"}, "mean coordination number": {"bar": "missed, with an error in a change of 13% (15% among films), against a bar of 10% and 69% for predicting no change", "least_change_taken_as_resolved": "17%"}}}, "atoms_in_the_cell": {"In": 20, "O": 65, "Si": 3, "Sn": 7, "W": 5}, "density_g_per_cm3": 6.24, "youngs_modulus_gpa": 95.248, "mean_coordination": 5.429, "mean_bond_length_angstrom": 2.061, "formation_energy_ev_per_atom": -1.964, "static_dielectric_constant": 14.94, "refractive_index": 2.037, "tauc_gap_ev": 3.161, "bulk_modulus_gpa": 78.499, "shear_modulus_gpa": 36.697, "electronic_dielectric_constant": 3.965, "hse06_gap_between_levels_at_gamma_ev": 2.982, "failures": [], "structure_from_the_learned_potential": {"cubic_cell_side_angstrom": 11.138, "positions_angstrom": {"In": [[0.083, 8.641, 7.579], [8.797, 7.893, 1.967], [8.269, 5.492, 10.271], [5.547, 4.616, 6.226], [4.995, 9.642, 7.253], [4.182, 8.214, 3.826], [3.45, 4.4, 3.296], [6.953, 10.293, 4.306], [0.485, 9.895, 1.27], [8.812, 2.631, 5.312], [4.092, 0.706, 4.147], [6.417, 0.963, 10.807], [6.197, 2.521, 2.631], [9.587, 10.75, 9.754], [0.015, 7.627, 4.193], [5.806, 6.066, 1.807], [3.206, 2.164, 0.792], [2.361, 3.275, 6.126], [1.778, 5.079, 11.02], [8.351, 2.705, 8.454]], "O": [[9.779, 4.498, 5.86], [1.679, 1.693, 7.358], [6.371, 7.972, 6.867], [0.925, 4.506, 7.281], [10.731, 9.036, 10.524], [8.031, 5.663, 2.055], [6.923, 3.044, 6.452], [6.705, 1.339, 8.835], [4.204, 10.05, 2.762], [4.015, 6.53, 2.734], [5.958, 5.591, 10.894], [1.727, 3.262, 4.131], [0.771, 0.065, 9.498], [2.024, 8.236, 4.286], [7.527, 1.531, 1.357], [2.383, 10.244, 0.803], [8.108, 9.864, 2.451], [4.619, 0.413, 0.592], [5.595, 5.75, 8.086], [0.663, 3.545, 10.343], [2.899, 4.217, 1.306], [2.084, 0.393, 4.388], [6.912, 7.734, 1.177], [8.834, 6.886, 6.784], [8.365, 9.346, 5.586], [9.799, 10.091, 7.818], [8.956, 1.422, 6.988], [4.035, 0.121, 8.202], [7.132, 4.007, 9.458], [9.53, 6.823, 0.031], [8.579, 0.642, 4.352], [10.927, 10.992, 2.995], [4.823, 3.343, 8.117], [9.51, 4.722, 8.547], [6.854, 5.915, 5.247], [10.138, 0.23, 0.594], [10.863, 6.997, 8.79], [4.033, 2.239, 2.715], [6.235, 11.022, 6.386], [3.538, 5.001, 9.831], [4.625, 8.898, 0.41], [5.158, 8.363, 8.967], [9.028, 7.233, 4.067], [10.786, 1.598, 5.197], [2.803, 1.758, 9.885], [1.261, 1.721, 1.456], [8.128, 3.472, 3.558], [3.676, 4.786, 5.423], [7.491, 10.262, 10.436], [11.078, 9.537, 5.5], [10.612, 5.158, 2.961], [10.82, 8.213, 2.239], [6.303, 8.299, 4.262], [0.188, 6.905, 6.216], [7.396, 7.331, 9.37], [4.123, 1.998, 5.871], [5.591, 4.4, 2.975], [3.968, 9.677, 5.439], [9.471, 1.731, 9.872], [1.101, 6.946, 11.049], [10.082, 2.394, 2.299], [6.073, 0.913, 3.864], [1.863, 9.837, 7.459], [5.128, 2.918, 10.925], [9.333, 3.984, 0.507]], "Si": [[3.937, 10.152, 1.143], [10.854, 7.416, 10.409], [6.172, 7.228, 8.286]], "Sn": [[5.567, 1.583, 7.204], [1.948, 9.873, 5.437], [10.759, 2.266, 0.217], [0.703, 1.641, 3.468], [9.68, 10.988, 5.953], [6.364, 8.66, 10.681], [9.053, 0.459, 2.339]], "W": [[5.157, 4.286, 9.724], [9.217, 4.337, 2.329], [10.541, 5.407, 7.163], [2.224, 0.634, 8.658], [7.791, 7.449, 5.446]]}}, "structure_relaxed_by_dft": {"cubic_cell_side_angstrom": 11.123, "positions_angstrom": {"In": [[0.053, 8.608, 7.543], [8.81, 7.91, 1.948], [8.267, 5.472, 10.325], [5.53, 4.586, 6.207], [5.011, 9.608, 7.228], [4.148, 8.193, 3.821], [3.432, 4.402, 3.301], [6.927, 10.272, 4.269], [0.491, 9.922, 1.259], [8.798, 2.612, 5.318], [4.081, 0.721, 4.134], [6.423, 0.985, 10.806], [6.183, 2.549, 2.626], [9.563, 10.756, 9.72], [0.021, 7.532, 4.157], [5.797, 6.069, 1.82], [3.181, 2.169, 0.786], [2.344, 3.289, 6.138], [1.781, 5.092, 10.991], [8.312, 2.714, 8.43]], "O": [[9.757, 4.467, 5.856], [1.685, 1.689, 7.349], [6.385, 7.951, 6.861], [0.912, 4.495, 7.293], [10.71, 9.046, 10.514], [8.016, 5.571, 1.926], [6.921, 3.029, 6.461], [6.684, 1.321, 8.826], [4.169, 10.031, 2.764], [3.983, 6.514, 2.722], [5.923, 5.626, 10.879], [1.704, 3.275, 4.144], [0.718, 0.103, 9.476], [2.009, 8.203, 4.282], [7.54, 1.591, 1.351], [2.389, 10.245, 0.755], [8.087, 9.871, 2.423], [4.643, 0.417, 0.618], [5.633, 5.721, 8.081], [0.79, 3.47, 10.302], [2.851, 4.214, 1.32], [2.079, 0.388, 4.39], [6.919, 7.727, 1.193], [8.847, 6.875, 6.76], [8.338, 9.324, 5.553], [9.755, 10.049, 7.801], [8.936, 1.389, 6.998], [4.034, 0.102, 8.13], [7.127, 3.978, 9.526], [9.527, 6.839, 0.05], [8.552, 0.65, 4.34], [10.902, 10.984, 2.999], [4.821, 3.328, 8.121], [9.475, 4.737, 8.558], [6.842, 5.889, 5.238], [10.112, 0.255, 0.586], [10.846, 6.987, 8.786], [4.015, 2.262, 2.714], [6.222, 11.007, 6.343], [3.527, 5.021, 9.802], [4.63, 8.88, 0.417], [5.176, 8.34, 8.959], [8.99, 7.219, 4.022], [10.774, 1.572, 5.214], [2.858, 1.663, 9.872], [1.248, 1.695, 1.459], [8.124, 3.501, 3.572], [3.649, 4.811, 5.434], [7.484, 10.253, 10.428], [11.047, 9.507, 5.477], [10.597, 5.217, 3.022], [10.827, 8.234, 2.239], [6.276, 8.268, 4.247], [0.197, 6.873, 6.2], [7.417, 7.315, 9.378], [4.131, 2.036, 5.838], [5.582, 4.42, 3.022], [3.942, 9.634, 5.446], [9.447, 1.75, 9.843], [1.114, 6.963, 11.042], [10.078, 2.422, 2.337], [6.057, 0.907, 3.809], [1.827, 9.835, 7.456], [5.1, 2.934, 10.939], [9.467, 3.988, 0.505]], "Si": [[3.939, 10.142, 1.138], [10.847, 7.427, 10.399], [6.199, 7.206, 8.287]], "Sn": [[5.534, 1.56, 7.204], [1.926, 9.847, 5.423], [10.761, 2.276, 0.184], [0.7, 1.642, 3.479], [9.646, 10.954, 5.941], [6.368, 8.645, 10.676], [9.039, 0.481, 2.331]], "W": [[5.148, 4.293, 9.72], [9.252, 4.32, 2.348], [10.505, 5.396, 7.161], [2.206, 0.59, 8.63], [7.774, 7.429, 5.423]]}}, "run_times": ["r²SCAN response to a field in our DFT code, 4 runs (97 to 100 atoms): 29 to 34 s each on one H100."]}